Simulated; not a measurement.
{"formula": "Fe2CrGa", "space_group": "F-43m", "property": "Bader charges", "method": {"name": "r²SCAN, with Bader's analysis of the density", "program": "our DFT code", "known_error": "In our tests on over 100 crystals, our DFT code's and VASP's mean charges of an element differed by 0.01 e in the median, and by about 0.3 e at most, in perchlorates, where our DFT code's match a calculation with all the electrons."}, "notes": ["Sites are numbered by element in the order of the structure's list, and are given only where an element's atoms differ by 0.05 e or more.", "A Bader charge is not an oxidation state: in a salt it's usually smaller, and in an alloy it also counts how the atoms share the space.", "Our own script averages the atoms' charges, and gives any maximum of the density on a bond between two like atoms of a non-metal or metalloid to those atoms.", "Electrons between the atoms, as in an electride, count as an atom's unless the density has a maximum there.", "The remaining notes are on the crystal's structure and ground state.", "r²SCAN puts the magnetic metals Cr, Fe and Co too low in energy beside many of their compounds, so one that has been made can seem unstable, most of all where that element is among its competing phases.", "r²SCAN can give a metal moments that are too large, or that the real one lacks, and can choose the wrong order."], "values": {"mean_charges_e": {"Fe": -0.09, "Cr": 0.51, "Ga": -0.33}, "charges_of_unlike_sites_e": {"Fe1": -0.14, "Fe2": -0.05}, "mean_basin_volumes_Å3": {"Fe": 12.6, "Cr": 11.4, "Ga": 14.1}}, "structure": {"cell": {"a": 5.875}, "sites": [["Fe", "4a", 0, 0, 0], ["Fe", "4c", 0.25, 0.25, 0.25], ["Cr", "4b", 0.5, 0.5, 0.5], ["Ga", "4d", 0.75, 0.75, 0.75]], "relaxed_in": "r²SCAN", "starting_structure": "a calculated one from the Open Quantum Materials Database"}, "ground_state": {"method": "r²SCAN", "program": "our DFT code", "energy_above_hull_meV_per_atom": 111, "magnetic_order": "ferrimagnetic"}, "run_times": {"this_property": ["Our DFT code, r²SCAN single point with Bader charges (4 atoms, 16×16×16 k-mesh, spin-polarised): 2.1 min on 4 vCPUs (Intel Xeon)."]}}